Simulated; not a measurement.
{"formula": "MgGaAlO4", "space_group": "P4_122", "property": "band gap", "method": {"name": "HSE06, without phonons or spin–orbit coupling, but for the values that name the coupling", "program": "dft"}, "values": {"band_gap_eV": 5.6, "gap_type": "direct", "valence_top_at": "Γ", "conduction_bottom_at": "Γ", "least_direct_gap_eV": 5.6, "band_gap_with_spin_orbit_eV": 5.6}, "structure": {"cell": {"a": 5.769, "c": 8.107}, "sites": [["Mg", "4a", 0, 0.2483, 0], ["Ga", "4c", 0.254, 0.254, 0.375], ["Al", "4b", 0.5, 0.2478, 0], ["O", "8d", 0.0183, 0.2653, 0.7474], ["O", "8d", 0.2648, 0.4854, 0.985]], "relaxed_in": "r²SCAN", "starting_structure": "a calculated one from the Open Quantum Materials Database"}, "ground_state": {"method": "r²SCAN", "program": "dft", "energy_above_hull_meV_per_atom": 0, "band_gap_eV": 4.5, "magnetic_order": "none"}, "notes_on_the_results": {"notes": ["Spin–orbit coupling doesn't change the gap in r²SCAN on this structure, and so is taken not to change HSE06's."], "on_the_method": {"known_error": "In our tests on crystals other than halides to which it gave 4 to 6 eV, HSE06 missed 14 measured band gaps by 0.4 eV on average, nearly always too narrow, and 28 edges of absorption by as much, either way."}}, "run_times": {"this_property": ["HSE06 single point (28 atoms, 32 k-points): 21 s on 16 vCPUs (AMD EPYC).", "r²SCAN+SOC single point with band energies (28 atoms, 36 k-points, with a search for the band edges over many further k-points): 76 s on 16 vCPUs (AMD EPYC).", "Together these used 26 vCPU-minutes.", "Of these, the runs added for a study of the band edges with spin–orbit coupling (methods run: r²SCAN+SOC) used 20 vCPU-minutes.", "A calculation may also rest on runs that weren't added for it."]}}